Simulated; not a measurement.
{"material": "amorphous SiO₂/largely crystalline HfO₂ with an oxide layer of Tc", "family": "dipole layers between amorphous silica and largely crystalline hafnia", "design": {"dopant": "Tc", "codopant": null, "share": 50}, "added_cations_1e14_per_cm2": {"Tc": 7.26}, "method": "Learned potentials made this structure. NEP89 quenched the two films, and PET-MAD relaxed them, and then, with every mass set to 25 u, melted the middle of the stack at 5000 K, held it at 3200 K for 4.5 ps, cooled it to 1400 K in 9 ps and then to 100 K, and relaxed it. r²SCAN at 500 eV (PAW, Γ point, dipole correction) then relaxed it for up to 12 steps, towards 0.12 eV/Å. Atoms tagged 0 stayed where the potentials put them, and those tagged 2 moved as one body. The undoped stacks' and crystalline oxides' values were calculated beforehand in the DFT code, with the same PAW files. A threshold shift is the vacuum step of a blank, which is the same stack with a layer of HfO₂, less this stack's. In trials with Tc alone, no chain of bonds joined the silica to the hafnia in 8 of 11 cells. The shift of such a cell is that of two separate faces with the oxide between them, and not of a bonded gate stack.", "check_against_measurements": "This method missed its check: for six elements, differences between mean shifts were 0.32 V off, where 0.25 was allowed and predicting no change gives 0.44. That supports a large change's direction, and not its size. The other quantities are unchecked. No measured shift was compared for Tc.", "limits": "There is no silicon channel, gate metal or fixed charge, and the layer was put at the interface by hand. The potentials have no explicit long-range electrostatics. PET-MAD's energies favour large dipoles more than r²SCAN's do, so it probably exaggerates differences between layers. The slab's free faces can set its gap. The melt's height is fixed by an assumed volume for each oxide, which the added thickness mostly repeats.", "note": "This is one small glass. Its step scatters from glass to glass by 0.6 to 1.2 V, depending on the layer, so only the mean of many is a prediction. A state's shares are as the DFT code divides it among the atoms, and another division would give other shares.", "zero_of_the_shifts": "The blank only adds HfO₂ to HfO₂, which should shift nothing, yet its vacuum step lies 0.26 ± 0.05 V from that of the stack with no layer, for an unknown cause. So the zero of these shifts is unsure by about that much, and those from the blank were mostly more negative than the measured ones.", "left_out_of_the_mean_because": "the gap was under 0.2 eV", "r2SCAN": {"vacuum_step_hafnia_less_silica_eV": 0.464, "slab_gap_eV": 0.041, "highest_filled_state_shares": {"Si": 0.0, "O": 0.95, "Hf": 0.04, "Tc": 0.01}, "lowest_empty_state_shares": {"Si": 0.02, "O": 0.48, "Hf": 0.0, "Tc": 0.5}, "threshold_shift_V": -2.004, "largest_force_left_eV_per_angstrom": 0.971, "dopants": {"Tc": {"effective_coordination_number": 4.0, "oxygen_bond_angstrom": 1.733, "share_of_its_oxygens_on_Si": 0.09, "share_of_its_oxygens_on_Hf": 0.44}}, "Si_O_Si_bridges": 46, "oxygens_on_one_Si": 4, "O_O_bonds": 0}, "structure_from_the_learned_potentials": {"cell_angstrom": [10.5, 10.5, 33.0], "elements": "Si O Si O O O O Si Si Si O Si Si O O O O O Si O O O Si Si O O Si O O Si Si O Si O O O O O Si O O Si O O O O O Si Si O O O O Si Si O O O O O O Si Si O O O O Si O Si O O O Hf Hf O Hf Hf O Hf Hf O O O O O O O O O Hf Hf Hf O O O O O O O Hf Hf Hf Hf O O O O Hf O O O Hf O O Hf O O O O O Hf O O O O O Hf O O O O Hf O Hf Hf Hf Hf O O O O O Hf O O Tc O Tc O O O O O O Tc Tc Tc O O O O O O O O O O O Tc O O O Tc O O Tc O O O", "tags": "111110010000110110011101010101100001001110000101001011000001110010111011222111211211211111222111121211121212111112122212112122121112111112111221111111111111111111111111111111111111", "positions_angstrom": [[7.198, 6.426, 10.121], [9.837, 9.621, 12.793], [1.649, 4.468, 10.724], [5.045, 3.908, 12.581], [7.138, 0.17, 9.942], [4.228, 0.771, 6.191], [3.615, 0.023, 8.546], [10.026, 6.481, 10.287], [8.544, 1.323, 6.307], [1.654, 8.799, 6.811], [7.317, 7.693, 6.288], [6.32, 3.353, 6.343], [6.39, 4.863, 12.67], [5.329, 4.69, 9.202], [10.498, 6.438, 8.732], [8.616, 5.72, 10.436], [7.661, 3.852, 12.588], [3.289, 8.769, 6.642], [4.272, 9.977, 7.161], [6.871, 8.009, 10.154], [0.884, 0.896, 12.374], [6.652, 5.688, 14.052], [1.027, 1.058, 6.022], [5.892, 3.152, 9.347], [3.034, 5.487, 8.208], [7.279, 2.969, 10.196], [7.544, 6.204, 6.931], [9.713, 7.938, 10.917], [8.376, 9.32, 8.171], [4.833, 2.42, 11.91], [7.566, 2.471, 11.758], [3.107, 3.1, 7.317], [0.102, 6.146, 7.152], [7.594, 2.522, 5.758], [7.888, 10.376, 5.891], [8.868, 1.618, 12.084], [9.104, 5.886, 6.624], [1.35, 9.315, 8.353], [2.03, 1.694, 11.621], [9.736, 0.172, 10.2], [0.653, 5.665, 11.116], [2.081, 4.222, 7.852], [1.308, 1.248, 7.628], [0.946, 4.78, 6.845], [2.177, 1.953, 5.244], [1.567, 3.24, 11.728], [8.712, 1.345, 7.951], [6.659, 9.423, 10.867], [7.343, 9.203, 6.891], [6.665, 4.953, 6.35], [6.228, 1.641, 12.233], [1.139, 9.95, 5.764], [2.318, 8.744, 11.195], [4.004, 5.556, 9.484], [8.544, 0.18, 9.075], [5.803, 9.532, 7.283], [6.145, 2.661, 7.821], [0.892, 7.412, 6.503], [7.179, 6.339, 8.51], [1.88, 3.486, 18.945], [1.367, 3.832, 9.252], [9.939, 0.428, 11.845], [2.012, 0.276, 8.739], [4.918, 3.121, 5.506], [3.165, 5.064, 10.771], [10.025, 1.533, 5.662], [1.98, 1.044, 10.139], [8.929, 8.37, 12.328], [4.738, 2.468, 10.262], [3.613, 2.255, 6.017], [4.286, 7.152, 9.773], [7.521, 9.251, 12.192], [2.041, 9.602, 25.907], [9.046, 7.93, 27.037], [0.307, 5.494, 25.429], [9.08, 3.301, 19.031], [9.06, 2.603, 24.805], [7.33, 5.805, 21.387], [9.056, 4.504, 25.934], [9.179, 2.421, 20.812], [5.601, 7.909, 23.324], [7.297, 6.685, 27.165], [2.066, 1.757, 22.746], [7.296, 1.029, 24.617], [5.545, 1.538, 26.611], [9.109, 1.737, 22.886], [6.389, 8.07, 18.07], [6.212, 3.102, 16.099], [4.048, 1.502, 16.654], [7.326, 1.476, 20.96], [3.788, 0.203, 26.444], [7.289, 0.202, 26.456], [5.544, 7.939, 27.031], [3.787, 8.787, 23.711], [3.818, 3.616, 24.293], [5.93, 4.245, 21.604], [9.065, 9.722, 22.216], [3.799, 9.125, 27.747], [0.112, 5.585, 19.872], [9.047, 1.534, 26.627], [0.291, 0.225, 22.706], [2.109, 2.113, 20.632], [3.819, 0.191, 22.735], [3.807, 5.497, 25.427], [7.332, 6.295, 23.478], [2.046, 1.538, 26.609], [0.22, 1.065, 20.789], [2.036, 7.031, 25.23], [5.432, 2.368, 20.871], [3.76, 1.042, 24.624], [5.596, 9.747, 22.253], [7.34, 8.86, 23.769], [2.054, 2.589, 24.752], [5.557, 4.511, 25.924], [5.453, 6.76, 21.675], [0.286, 0.2, 26.454], [5.538, 7.03, 25.225], [3.797, 6.683, 27.168], [2.048, 9.746, 22.252], [0.292, 9.12, 27.756], [3.444, 6.056, 20.02], [7.347, 0.251, 22.713], [7.286, 9.123, 27.756], [1.871, 5.066, 22.061], [2.056, 4.508, 25.926], [0.297, 6.679, 27.174], [7.307, 3.572, 24.413], [7.312, 5.495, 25.427], [0.308, 3.584, 24.39], [0.479, 3.424, 21.25], [5.037, 9.564, 11.156], [5.546, 9.603, 25.895], [8.897, 5.098, 18.254], [0.305, 8.832, 23.784], [4.083, 5.221, 21.76], [9.069, 7.849, 23.306], [5.558, 2.606, 24.801], [2.043, 7.934, 27.036], [5.606, 2.476, 18.847], [9.268, 6.715, 21.621], [0.357, 1.027, 24.621], [9.05, 7.027, 25.229], [9.04, 9.598, 25.91], [2.004, 7.876, 23.289], [1.863, 9.596, 16.82], [9.094, 7.272, 18.351], [0.191, 5.267, 21.557], [0.836, 8.997, 19.345], [1.614, 3.859, 17.259], [8.698, 7.532, 15.597], [7.959, 5.188, 16.439], [8.193, 9.872, 18.976], [1.285, 2.457, 16.403], [3.517, 8.723, 19.547], [3.887, 0.99, 20.859], [3.872, 8.149, 11.273], [8.346, 6.058, 14.893], [1.111, 10.257, 18.16], [6.278, 5.836, 11.349], [10.156, 0.436, 17.681], [9.728, 5.206, 14.515], [7.409, 5.518, 19.442], [1.876, 7.025, 18.139], [2.178, 0.957, 18.881], [8.655, 7.05, 13.126], [5.498, 1.75, 22.877], [0.227, 4.934, 17.143], [7.398, 7.942, 20.696], [4.119, 7.335, 12.702], [5.62, 1.9, 17.127], [3.7, 6.222, 23.487], [6.599, 0.54, 16.985], [8.935, 4.351, 21.761], [7.769, 8.255, 19.007], [3.492, 1.628, 12.335], [0.25, 6.231, 23.443], [2.424, 7.465, 19.655], [2.982, 4.574, 16.602], [3.624, 3.45, 20.939], [1.537, 7.36, 21.273]]}, "structure_after_r2SCAN": {"cell_angstrom": [10.5, 10.5, 33.0], "elements": "Si O Si O O O O Si Si Si O Si Si O O O O O Si O O O Si Si O O Si O O Si Si O Si O O O O O Si O O Si O O O O O Si Si O O O O Si Si O O O O O O Si Si O O O O Si O Si O O O Hf Hf O Hf Hf O Hf Hf O O O O O O O O O Hf Hf Hf O O O O O O O Hf Hf Hf Hf O O O O Hf O O O Hf O O Hf O O O O O Hf O O O O O Hf O O O O Hf O Hf Hf Hf Hf O O O O O Hf O O Tc O Tc O O O O O O Tc Tc Tc O O O O O O O O O O O Tc O O O Tc O O Tc O O O", "tags": "111110010000110110011101010101100001001110000101001011000001110010111011222111211211211111222111121211121212111112122212112122121112111112111221111111111111111111111111111111111111", "positions_angstrom": [[7.188, 6.426, 10.119], [9.805, 9.632, 12.818], [1.644, 4.464, 10.727], [4.966, 3.877, 12.506], [7.111, 0.178, 9.896], [4.228, 0.771, 6.191], [3.615, 0.023, 8.546], [10.013, 6.483, 10.298], [8.544, 1.323, 6.307], [1.654, 8.799, 6.811], [7.317, 7.693, 6.288], [6.32, 3.353, 6.343], [6.274, 4.875, 12.629], [5.303, 4.67, 9.165], [10.498, 6.438, 8.732], [8.6, 5.721, 10.446], [7.574, 3.887, 12.607], [3.289, 8.769, 6.642], [4.272, 9.977, 7.161], [6.811, 8.005, 10.167], [0.848, 0.906, 12.377], [6.372, 5.794, 13.93], [1.027, 1.058, 6.022], [5.878, 3.14, 9.346], [3.034, 5.487, 8.208], [7.254, 2.981, 10.21], [7.544, 6.204, 6.931], [9.685, 7.924, 10.961], [8.376, 9.32, 8.171], [4.799, 2.378, 11.88], [7.53, 2.499, 11.784], [3.107, 3.1, 7.317], [0.102, 6.146, 7.152], [7.594, 2.522, 5.758], [7.888, 10.376, 5.891], [8.845, 1.654, 12.079], [9.104, 5.886, 6.624], [1.35, 9.315, 8.353], [2.003, 1.679, 11.626], [9.704, 0.169, 10.222], [0.639, 5.654, 11.11], [2.081, 4.222, 7.852], [1.308, 1.248, 7.628], [0.946, 4.78, 6.845], [2.177, 1.953, 5.244], [1.587, 3.237, 11.728], [8.712, 1.345, 7.951], [6.676, 9.444, 10.852], [7.343, 9.203, 6.891], [6.665, 4.953, 6.35], [6.205, 1.632, 12.222], [1.139, 9.95, 5.764], [2.326, 8.785, 11.13], [3.996, 5.537, 9.484], [8.544, 0.18, 9.075], [5.803, 9.532, 7.283], [6.145, 2.661, 7.821], [0.892, 7.412, 6.503], [7.179, 6.339, 8.51], [0.744, 2.722, 18.95], [1.378, 3.825, 9.251], [9.896, 0.437, 11.875], [2.012, 0.276, 8.739], [4.918, 3.121, 5.506], [3.151, 5.085, 10.77], [10.025, 1.533, 5.662], [1.954, 1.031, 10.139], [8.893, 8.368, 12.388], [4.718, 2.427, 10.226], [3.613, 2.255, 6.017], [4.236, 7.172, 9.737], [7.51, 9.301, 12.183], [0.889, 8.824, 25.88], [7.895, 7.152, 27.01], [-0.844, 4.716, 25.402], [7.926, 2.601, 19.047], [7.906, 1.829, 24.792], [6.125, 5.059, 21.326], [7.904, 3.726, 25.907], [8.008, 1.612, 20.769], [4.48, 7.158, 23.314], [6.145, 5.908, 27.138], [0.916, 1.011, 22.738], [6.155, 0.271, 24.599], [4.393, 0.76, 26.584], [7.96, 0.968, 22.853], [5.369, 7.325, 18.023], [6.025, 2.66, 16.565], [3.504, 1.497, 16.222], [6.16, 0.716, 20.951], [2.636, -0.575, 26.417], [6.137, -0.576, 26.429], [4.392, 7.161, 27.004], [2.664, 8.029, 23.726], [2.661, 2.835, 24.314], [4.729, 3.542, 21.532], [7.917, 8.953, 22.194], [2.647, 8.347, 27.72], [-1.078, 4.787, 19.834], [7.895, 0.756, 26.6], [-0.859, -0.545, 22.693], [0.981, 1.335, 20.628], [2.69, -0.56, 22.75], [2.656, 4.719, 25.4], [6.187, 5.537, 23.42], [0.894, 0.76, 26.582], [-0.9, 0.299, 20.758], [0.884, 6.254, 25.203], [4.275, 1.632, 20.898], [2.616, 0.282, 24.618], [4.458, 8.995, 22.262], [6.212, 8.108, 23.773], [0.902, 1.819, 24.756], [4.406, 3.733, 25.897], [4.283, 6.044, 21.642], [-0.866, -0.578, 26.427], [4.386, 6.253, 25.198], [2.645, 5.906, 27.141], [0.919, 9.028, 22.297], [-0.859, 8.342, 27.729], [2.498, 5.25, 19.723], [6.212, -0.504, 22.704], [6.135, 8.345, 27.729], [0.677, 4.469, 21.802], [0.904, 3.73, 25.899], [-0.854, 5.902, 27.147], [6.155, 2.812, 24.39], [6.16, 4.717, 25.4], [-0.844, 2.815, 24.368], [-0.712, 2.638, 21.315], [5.031, 9.61, 11.138], [4.394, 8.825, 25.868], [7.843, 4.418, 18.252], [-0.829, 8.025, 23.718], [2.879, 4.547, 21.615], [7.924, 7.087, 23.284], [4.408, 1.844, 24.808], [0.891, 7.156, 27.009], [4.525, 1.828, 18.88], [8.129, 5.915, 21.577], [-0.809, 0.251, 24.6], [7.898, 6.249, 25.202], [7.889, 8.82, 25.883], [0.924, 7.112, 23.251], [0.632, 8.956, 16.685], [8.075, 6.588, 18.463], [-1.053, 4.45, 21.535], [-0.13, 8.274, 19.29], [0.546, 3.036, 17.236], [7.818, 7.761, 15.754], [7.256, 5.201, 16.331], [7.104, 9.153, 19.014], [0.447, 1.592, 16.372], [2.585, 7.908, 19.0], [2.75, 0.242, 20.868], [3.883, 8.21, 11.192], [7.905, 6.251, 15.057], [0.037, 9.567, 18.125], [6.204, 5.803, 11.263], [9.065, -0.188, 17.838], [9.486, 5.732, 15.086], [6.296, 4.823, 19.366], [0.621, 6.195, 18.067], [1.177, 0.208, 18.838], [8.528, 7.095, 13.217], [4.358, 1.004, 22.875], [-0.966, 3.923, 17.033], [6.259, 7.206, 20.719], [4.073, 7.392, 12.613], [4.934, 1.475, 17.151], [2.495, 5.42, 23.426], [5.62, -0.052, 16.991], [7.678, 3.549, 21.696], [6.693, 7.533, 19.037], [3.476, 1.56, 12.301], [-0.906, 5.42, 23.382], [1.5, 6.698, 19.414], [1.829, 3.951, 16.652], [2.446, 2.699, 20.984], [0.934, 6.79, 21.142]]}, "run_times": ["melt and quench of 2 cells with the learned potential PET-MAD, 64 runs (180 atoms): 2,883 to 8,793 s each on 4 vCPUs (AMD EPYC, Intel Xeon).", "r²SCAN relaxation, 114 runs (180 atoms): 167 to 1,161 s each on 16 vCPUs (AMD EPYC, Intel Xeon).", "HSE06 single point, 4 runs (180 atoms): 916 to 1,909 s each on 16 vCPUs (AMD EPYC, Intel Xeon).", "r²SCAN relaxation (180 atoms): 895 s on 16 vCPUs (AMD EPYC)."]}